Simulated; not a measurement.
{"material": "β-Ga₂O₃/β-Al₀.₂₅In₀.₂₅Ga₁.₅O₃ on β-Ga₂O₃(010)", "family": "junctions of β-Ga₂O₃'s alloys", "design": {"substrate": "beta-Ga2O3", "face": "010", "first": "beta-Ga2O3", "second": "beta-Al0.25In0.25Ga1.5O3"}, "junction": "β-Ga₂O₃/β-Al₀.₂₅In₀.₂₅Ga₁.₅O₃ on β-Ga₂O₃(010)", "structure": "β-gallia", "substrate": "β-Ga₂O₃", "face": "(010)", "method": {"program": "dft", "version": "0.2.0 for most permittivities and relaxations of superlattices", "settings": "PAW at 520 eV. Each layer is relaxed in r²SCAN as a strained bulk crystal. Its band edges are those of a dielectric-dependent hybrid, which is PBE0 with its share of exact exchange set once to the inverse of the layer's electronic permittivity in r²SCAN. r²SCAN adds the shifts from a finer k-mesh and from spin–orbit coupling. The potentials at the atoms of an r²SCAN superlattice line up the two layers, whose middles are held while the interfaces relax, and the barriers are the mean of its two interfaces'."}, "check_against_measurements": {"summary": "The barrier for electrons was compared with 10 measured junctions of β-(Al,Ga)₂O₃ on β-Ga₂O₃ (Bhuiyan et al., 2020, 2021 and 2023; Wakabayashi et al., 2018), each a valence offset from photoemission plus measured gaps, with up to 52% Al, which was rounded to eighths. Its mean error was 0.07 eV in a value and 0.12 eV in a change between two junctions, but nine of the ten come from one laboratory and are uncertain by 0.15 to 0.2 eV, and four are on (100), which isn't offered here since its calculated value depends by up to 0.2 eV on where the alloy's cell is cut. The barrier for holes, on which the type of alignment rests, failed its check, and the face's effect, alloys with In or more Al, other substrates and the gaps are unchecked.", "properties": {"barrier for electrons": {"bar": "met", "least_change_taken_as_resolved": "0.2 eV"}}, "failed": {"barrier for holes": "an error in a change of 0.133 eV, against a bar of 0.06 and 0.125 for predicting no change"}}, "warnings": "An alloy is one small ordered cell, the interfaces are undoped, and the atoms don't vibrate. Whether a layer could be grown, or would relax its strain, separate or take another structure, is untested.", "definitions": "The barrier for electrons is the second layer's conduction edge less the first's, and that for holes is the first's valence edge less the second's. Of the four methods, the last is the result, and the only one that the check against measurements speaks of. The substrate only sets the lattice in the plane. Strain is positive under tension, against a lattice that in an alloy is interpolated linearly between calculated ones.", "barriers_from_the_first_layer_into_the_second_eV": {"r²SCAN": {"electrons": 0.009, "holes": -0.066}, "HSE06": {"electrons": -0.018, "holes": -0.069}, "dielectric-dependent hybrid": {"electrons": 0.004, "holes": -0.029}, "that hybrid with spin–orbit coupling": {"electrons": 0.004, "holes": -0.028}}, "calculated_alignment": "between straddling and staggered, as one barrier is under 0.1 eV", "layers": [{"material": "β-Ga₂O₃", "is_an_ordered_model_of_an_alloy": false, "strains_along_the_cell_vectors_in_the_plane_percent": [0.0, 0.0], "principal_strains_in_the_plane_percent": [0.0, 0.0], "strain_along_the_growth_percent": -0.0, "mean_bonds_A": {"Ga–O": 1.998, "Ga–O in tetrahedra": 1.844}, "electronic_permittivity_r2scan": 3.77, "share_of_exact_exchange": 0.265, "orbitals_of_the_edges_r2scan": {"valence": {"O 2p": 0.986, "Ga 4p": 0.005, "Ga 3d": 0.007}, "conduction": {"O 2s": 0.318, "O 2p": 0.009, "Ga 4s": 0.66, "Ga 4p": 0.012}}, "gap_eV": {"r²SCAN": 3.023, "HSE06": 4.17, "dielectric-dependent hybrid": 5.04, "that hybrid with spin–orbit coupling": 5.041}, "structure_before_relaxing_A": {"symbols": ["O", "O", "O", "O", "O", "O", "O", "O", "O", "O", "O", "O", "Ga", "Ga", "Ga", "Ga", "Ga", "Ga", "Ga", "Ga"], "cell": [[5.809, 0.0, 0.0], [-2.925066, 11.899769, 0.0], [0.0, 0.0, 3.039]], "positions": [[0.156354, 1.963462, 0.0], [2.764431, 2.05866, 0.0], [0.04208, 5.902285, 0.0], [2.841854, 5.997484, 0.0], [0.119503, 9.841109, 0.0], [2.72758, 9.936307, 0.0], [4.304387, 0.047599, 1.5195], [1.582036, 3.891225, 1.5195], [4.190113, 3.986423, 1.5195], [-1.306179, 7.913346, 1.5195], [1.301898, 8.008545, 1.5195], [-1.420453, 11.85217, 1.5195], [2.990452, 4.045922, 0.0], [-0.106518, 7.853848, 0.0], [1.356015, 1.903963, 1.5195], [1.527919, 9.995806, 1.5195], [4.354899, 1.070979, 0.0], [-1.470965, 10.82879, 0.0], [-0.008432, 4.878905, 1.5195], [2.892366, 7.020864, 1.5195]]}, "structure_after_relaxing_A": {"symbols": ["O", "O", "O", "O", "O", "O", "O", "O", "O", "O", "O", "O", "Ga", "Ga", "Ga", "Ga", "Ga", "Ga", "Ga", "Ga"], "cell": [[5.809, 0.0, 0.0], [-2.925066, 11.899769, 0.0], [0.0, 0.0, 3.038931]], "positions": [[0.15384, 1.95406, 0.0], [2.766487, 2.062662, 0.0], [0.036774, 5.905395, 0.0], [2.84716, 5.994374, 0.0], [0.117447, 9.837107, 0.0], [2.730094, 9.945709, 0.0], [4.309693, 0.04449, 1.519465], [1.57998, 3.887223, 1.519465], [4.192627, 3.995825, 1.519465], [-1.308693, 7.903944, 1.519465], [1.303954, 8.012546, 1.519465], [-1.425759, 11.855279, 1.519465], [2.983887, 4.061075, 0.0], [-0.099953, 7.838694, 0.0], [1.36258, 1.88881, 1.519465], [1.521354, 10.01096, 1.519465], [4.352297, 1.077577, 0.0], [-1.468363, 10.822192, 0.0], [-0.00583, 4.872308, 1.519465], [2.889764, 7.027461, 1.519465]]}}, {"material": "β-Al₀.₂₅In₀.₂₅Ga₁.₅O₃", "is_an_ordered_model_of_an_alloy": true, "strains_along_the_cell_vectors_in_the_plane_percent": [-0.5, -1.02], "principal_strains_in_the_plane_percent": [-1.34, -0.37], "strain_along_the_growth_percent": 0.46, "mean_bonds_A": {"In–O": 2.131, "Ga–O": 2.003, "Al–O": 1.948, "Ga–O in tetrahedra": 1.842}, "electronic_permittivity_r2scan": 3.69, "share_of_exact_exchange": 0.271, "orbitals_of_the_edges_r2scan": {"valence": {"O 2p": 0.985, "Ga 3d": 0.011}, "conduction": {"O 2s": 0.306, "O 2p": 0.038, "In 5s": 0.12, "Ga 4s": 0.487, "Ga 4p": 0.011, "Al 3s": 0.038}}, "gap_eV": {"r²SCAN": 2.966, "HSE06": 4.083, "dielectric-dependent hybrid": 5.015, "that hybrid with spin–orbit coupling": 5.016}, "structure_before_relaxing_A": {"symbols": ["O", "O", "O", "O", "O", "O", "O", "O", "O", "O", "O", "O", "In", "Ga", "Ga", "Al", "Ga", "Ga", "Ga", "Ga"], "cell": [[5.809, 0.0, 0.0], [-2.925066, 11.899769, 0.0], [0.0, 0.0, 3.08582]], "positions": [[0.156354, 1.963462, 0.0], [2.764431, 2.05866, 0.0], [0.04208, 5.902285, 0.0], [2.841854, 5.997484, 0.0], [0.119503, 9.841109, 0.0], [2.72758, 9.936307, 0.0], [4.304387, 0.047599, 1.54291], [1.582036, 3.891225, 1.54291], [4.190113, 3.986423, 1.54291], [-1.306179, 7.913346, 1.54291], [1.301898, 8.008545, 1.54291], [-1.420453, 11.85217, 1.54291], [2.990452, 4.045922, 0.0], [-0.106518, 7.853848, 0.0], [1.356015, 1.903963, 1.54291], [1.527919, 9.995806, 1.54291], [4.354899, 1.070979, 0.0], [-1.470965, 10.82879, 0.0], [-0.008432, 4.878905, 1.54291], [2.892366, 7.020864, 1.54291]]}, "structure_after_relaxing_A": {"symbols": ["O", "O", "O", "O", "O", "O", "O", "O", "O", "O", "O", "O", "In", "Ga", "Ga", "Al", "Ga", "Ga", "Ga", "Ga"], "cell": [[5.809, 0.0, 0.0], [-2.925066, 11.899769, 0.0], [0.0, 0.0, 3.084163]], "positions": [[0.108369, 1.820526, 0.0], [2.705071, 1.898684, 0.0], [0.097661, 5.990014, 0.0], [2.887297, 6.192791, 0.0], [0.155158, 9.88106, 0.0], [2.656668, 9.942785, 0.0], [4.295977, -0.058725, 1.542082], [1.487696, 3.821811, 1.542082], [4.365185, 3.966412, 1.542082], [-1.253187, 8.006634, 1.542082], [1.317648, 8.125497, 1.542082], [-1.466552, 11.758752, 1.542082], [2.988538, 4.06399, 0.0], [-0.062183, 7.920304, 0.0], [1.283253, 1.776055, 1.542082], [1.506962, 10.015277, 1.542082], [4.30332, 0.946083, 0.0], [-1.503131, 10.758053, 0.0], [0.044103, 4.976214, 1.542082], [2.921489, 7.195474, 1.542082]]}}], "superlattice": {"thicknesses_A": {"β-Al₀.₂₅In₀.₂₅Ga₁.₅O₃": 10.8, "β-Ga₂O₃": 10.6}, "atoms_held": [2, 5, 9, 12, 16, 19, 22, 25, 29, 32, 36, 39, 44, 47, 50, 53, 58, 61, 64, 67, 71, 74, 78, 81, 85, 88, 93, 96, 100, 103, 107, 110, 113, 116, 121, 124, 127, 130, 135, 138], "structure_before_relaxing_A": {"symbols": ["O", "O", "O", "O", "O", "O", "O", "O", "O", "O", "O", "O", "O", "O", "O", "O", "O", "O", "O", "O", "O", "O", "O", "O", "O", "O", "O", "O", "O", "O", "O", "O", "O", "O", "O", "O", "O", "O", "O", "O", "O", "O", "In", "In", "In", "In", "Ga", "Ga", "Ga", "Ga", "Ga", "Ga", "Al", "Al", "Al", "Al", "Ga", "Ga", "Ga", "Ga", "Ga", "Ga", "Ga", "Ga", "Ga", "Ga", "Ga", "Ga", "Ga", "Ga", "O", "O", "O", "O", "O", "O", "O", "O", "O", "O", "O", "O", "O", "O", "O", "O", "O", "O", "O", "O", "O", "O", "O", "O", "O", "O", "O", "O", "O", "O", "O", "O", "O", "O", "O", "O", "O", "O", "O", "O", "O", "O", "Ga", "Ga", "Ga", "Ga", "Ga", "Ga", "Ga", "Ga", "Ga", "Ga", "Ga", "Ga", "Ga", "Ga", "Ga", "Ga", "Ga", "Ga", "Ga", "Ga", "Ga", "Ga", "Ga", "Ga", "Ga", "Ga", "Ga", "Ga"], "cell": [[5.809, 0.0, 0.0], [-2.925066, 11.899769, 0.0], [0.0, 0.0, 21.430829]], "positions": [[0.108369, 1.820526, -0.0], [0.108369, 1.820526, 3.084163], [0.108369, 1.820526, 6.168326], [0.108369, 1.820526, 9.252489], [2.705071, 1.898684, 3.084163], [2.705071, 1.898684, 6.168326], [2.705071, 1.898684, 9.252489], [0.097661, 5.990014, -0.0], [0.097661, 5.990014, 3.084163], [0.097661, 5.990014, 6.168326], [0.097661, 5.990014, 9.252489], [2.887297, 6.192791, 3.084163], [2.887297, 6.192791, 6.168326], [2.887297, 6.192791, 9.252489], [0.155158, 9.88106, -0.0], [0.155158, 9.88106, 3.084163], [0.155158, 9.88106, 6.168326], [0.155158, 9.88106, 9.252489], [2.656668, 9.942785, 3.084163], [2.656668, 9.942785, 6.168326], [2.656668, 9.942785, 9.252489], [1.370911, 11.841044, 1.542082], [1.370911, 11.841044, 4.626245], [1.370911, 11.841044, 7.710408], [1.487696, 3.821811, 1.542082], [1.487696, 3.821811, 4.626245], [1.487696, 3.821811, 7.710408], [1.487696, 3.821811, 10.794571], [4.365185, 3.966412, 1.542082], [4.365185, 3.966412, 4.626245], [4.365185, 3.966412, 7.710408], [-1.253187, 8.006634, 1.542082], [-1.253187, 8.006634, 4.626245], [-1.253187, 8.006634, 7.710408], [-1.253187, 8.006634, 10.794571], [1.317648, 8.125497, 1.542082], [1.317648, 8.125497, 4.626245], [1.317648, 8.125497, 7.710408], [-1.466552, 11.758752, 1.542082], [-1.466552, 11.758752, 4.626245], [-1.466552, 11.758752, 7.710408], [-1.466552, 11.758752, 10.794571], [2.988538, 4.06399, -0.0], [2.988538, 4.06399, 3.084163], [2.988538, 4.06399, 6.168326], [2.988538, 4.06399, 9.252489], [-0.062183, 7.920304, 3.084163], [-0.062183, 7.920304, 6.168326], [-0.062183, 7.920304, 9.252489], [1.283253, 1.776055, 1.542082], [1.283253, 1.776055, 4.626245], [1.283253, 1.776055, 7.710408], [1.506962, 10.015277, 1.542082], [1.506962, 10.015277, 4.626245], [1.506962, 10.015277, 7.710408], [1.506962, 10.015277, 10.794571], [4.30332, 0.946083, -0.0], [4.30332, 0.946083, 3.084163], [4.30332, 0.946083, 6.168326], [4.30332, 0.946083, 9.252489], [-1.503131, 10.758053, 3.084163], [-1.503131, 10.758053, 6.168326], [-1.503131, 10.758053, 9.252489], [0.044103, 4.976214, 1.542082], [0.044103, 4.976214, 4.626245], [0.044103, 4.976214, 7.710408], [2.921489, 7.195474, 1.542082], [2.921489, 7.195474, 4.626245], [2.921489, 7.195474, 7.710408], [2.921489, 7.195474, 10.794571], [0.15384, 1.95406, 12.314036], [0.15384, 1.95406, 15.352967], [0.15384, 1.95406, 18.391898], [2.766487, 2.062662, 12.314036], [2.766487, 2.062662, 15.352967], [2.766487, 2.062662, 18.391898], [2.766487, 2.062662, 0.0], [0.036774, 5.905395, 12.314036], [0.036774, 5.905395, 15.352967], [0.036774, 5.905395, 18.391898], [2.84716, 5.994374, 12.314036], [2.84716, 5.994374, 15.352967], [2.84716, 5.994374, 18.391898], [2.84716, 5.994374, 0.0], [0.117447, 9.837107, 12.314036], [0.117447, 9.837107, 15.352967], [0.117447, 9.837107, 18.391898], [2.730094, 9.945709, 12.314036], [2.730094, 9.945709, 15.352967], [2.730094, 9.945709, 18.391898], [2.730094, 9.945709, 0.0], [4.309693, 0.04449, 10.79457], [4.309693, 0.04449, 13.833501], [4.309693, 0.04449, 16.872432], [4.309693, 0.04449, 19.911363], [1.57998, 3.887223, 13.833501], [1.57998, 3.887223, 16.872432], [1.57998, 3.887223, 19.911363], [4.192627, 3.995825, 10.79457], [4.192627, 3.995825, 13.833501], [4.192627, 3.995825, 16.872432], [4.192627, 3.995825, 19.911363], [-1.308693, 7.903944, 13.833501], [-1.308693, 7.903944, 16.872432], [-1.308693, 7.903944, 19.911363], [1.303954, 8.012546, 10.79457], [1.303954, 8.012546, 13.833501], [1.303954, 8.012546, 16.872432], [1.303954, 8.012546, 19.911363], [-1.425759, 11.855279, 13.833501], [-1.425759, 11.855279, 16.872432], [-1.425759, 11.855279, 19.911363], [2.983887, 4.061075, 12.314036], [2.983887, 4.061075, 15.352967], [2.983887, 4.061075, 18.391898], [-0.099953, 7.838694, 12.314036], [-0.099953, 7.838694, 15.352967], [-0.099953, 7.838694, 18.391898], [-0.099953, 7.838694, 0.0], [1.36258, 1.88881, 10.79457], [1.36258, 1.88881, 13.833501], [1.36258, 1.88881, 16.872432], [1.36258, 1.88881, 19.911363], [1.521354, 10.01096, 13.833501], [1.521354, 10.01096, 16.872432], [1.521354, 10.01096, 19.911363], [4.352297, 1.077577, 12.314036], [4.352297, 1.077577, 15.352967], [4.352297, 1.077577, 18.391898], [-1.468363, 10.822192, 12.314036], [-1.468363, 10.822192, 15.352967], [-1.468363, 10.822192, 18.391898], [-1.468363, 10.822192, 0.0], [-0.00583, 4.872308, 10.79457], [-0.00583, 4.872308, 13.833501], [-0.00583, 4.872308, 16.872432], [-0.00583, 4.872308, 19.911363], [2.889764, 7.027461, 13.833501], [2.889764, 7.027461, 16.872432], [2.889764, 7.027461, 19.911363]]}, "structure_after_relaxing_A": {"symbols": ["O", "O", "O", "O", "O", "O", "O", "O", "O", "O", "O", "O", "O", "O", "O", "O", "O", "O", "O", "O", "O", "O", "O", "O", "O", "O", "O", "O", "O", "O", "O", "O", "O", "O", "O", "O", "O", "O", "O", "O", "O", "O", "In", "In", "In", "In", "Ga", "Ga", "Ga", "Ga", "Ga", "Ga", "Al", "Al", "Al", "Al", "Ga", "Ga", "Ga", "Ga", "Ga", "Ga", "Ga", "Ga", "Ga", "Ga", "Ga", "Ga", "Ga", "Ga", "O", "O", "O", "O", "O", "O", "O", "O", "O", "O", "O", "O", "O", "O", "O", "O", "O", "O", "O", "O", "O", "O", "O", "O", "O", "O", "O", "O", "O", "O", "O", "O", "O", "O", "O", "O", "O", "O", "O", "O", "O", "O", "Ga", "Ga", "Ga", "Ga", "Ga", "Ga", "Ga", "Ga", "Ga", "Ga", "Ga", "Ga", "Ga", "Ga", "Ga", "Ga", "Ga", "Ga", "Ga", "Ga", "Ga", "Ga", "Ga", "Ga", "Ga", "Ga", "Ga", "Ga"], "cell": [[5.809, 0.0, 0.0], [-2.925066, 11.899769, 0.0], [0.0, 0.0, 21.430829]], "positions": [[0.117128, 1.881248, 0.01328], [0.103546, 1.837102, 3.093613], [0.108369, 1.820526, 6.168326], [0.108985, 1.868494, 9.253691], [2.704382, 1.90582, 3.097727], [2.705071, 1.898684, 6.168326], [2.715187, 1.914947, 9.248647], [0.059355, 5.938485, -0.01107], [0.092687, 5.978306, 3.081167], [0.097661, 5.990014, 6.168326], [0.066917, 5.941797, 9.275653], [2.884262, 6.185804, 3.096737], [2.887297, 6.192791, 6.168326], [2.865278, 6.173276, 9.226883], [0.138095, 9.863291, 0.06486], [0.154012, 9.882266, 3.089824], [0.155158, 9.88106, 6.168326], [0.14832, 9.871317, 9.257322], [2.657756, 9.940326, 3.098231], [2.656668, 9.942785, 6.168326], [2.656029, 9.95822, 9.236257], [1.374341, 11.851367, 1.555532], [1.370911, 11.841044, 4.626245], [1.369763, 11.844147, 7.711819], [1.500217, 3.825767, 1.537019], [1.487696, 3.821811, 4.626245], [1.497803, 3.823354, 7.723639], [1.53492, 3.852086, 10.884013], [4.363305, 3.941419, 1.525719], [4.365185, 3.966412, 4.626245], [4.356709, 3.962885, 7.729498], [-1.253293, 7.982981, 1.556914], [-1.253187, 8.006634, 4.626245], [-1.249981, 7.99632, 7.713922], [-1.280609, 7.950324, 10.784876], [1.30865, 8.111809, 1.560702], [1.317648, 8.125497, 4.626245], [1.313656, 8.121291, 7.713483], [-1.46282, 11.789043, 1.566017], [-1.466552, 11.758752, 4.626245], [-1.466663, 11.770742, 7.706057], [-1.447493, 11.808275, 10.768512], [3.001792, 4.068861, -0.03585], [2.993953, 4.06689, 3.07878], [2.988538, 4.06399, 6.168326], [3.001917, 4.068222, 9.30042], [-0.061441, 7.909789, 3.088323], [-0.062183, 7.920304, 6.168326], [-0.070186, 7.888488, 9.261375], [1.289033, 1.80333, 1.560484], [1.283253, 1.776055, 4.626245], [1.288741, 1.792692, 7.706181], [1.493734, 10.01292, 1.578413], [1.506962, 10.015277, 4.626245], [1.505021, 10.013207, 7.706514], [1.497686, 10.010858, 10.757094], [4.322602, 0.986116, 0.036638], [4.302677, 0.95768, 3.095569], [4.30332, 0.946083, 6.168326], [4.317532, 0.960106, 9.244862], [-1.504686, 10.759889, 3.089075], [-1.503131, 10.758053, 6.168326], [-1.500733, 10.770564, 9.246341], [0.042063, 4.956062, 1.544734], [0.044103, 4.976214, 4.626245], [0.044667, 4.964969, 7.710664], [2.914632, 7.194845, 1.561386], [2.921489, 7.195474, 4.626245], [2.920044, 7.194502, 7.706185], [2.899439, 7.118329, 10.797296], [0.143442, 1.887824, 12.311408], [0.15384, 1.95406, 15.352967], [0.154559, 1.906777, 18.387008], [2.75871, 2.03499, 12.313071], [2.766487, 2.062662, 15.352967], [2.755479, 2.043774, 18.393693], [2.711807, 1.918762, 0.021355], [0.065327, 5.957849, 12.333954], [0.036774, 5.905395, 15.352967], [0.061502, 5.948807, 18.364657], [2.854127, 6.019662, 12.285858], [2.84716, 5.994374, 15.352967], [2.857485, 6.016144, 18.414937], [2.8675, 6.168941, 0.044677], [0.13186, 9.855001, 12.266267], [0.117447, 9.837107, 15.352967], [0.121892, 9.846417, 18.3831], [2.690008, 9.948036, 12.239134], [2.730094, 9.945709, 15.352967], [2.728863, 9.927121, 18.400995], [2.688726, 9.938533, 0.092846], [4.297806, -0.037338, 10.789959], [4.303095, 0.034409, 13.838274], [4.309693, 0.04449, 16.872432], [4.300972, 0.019511, 19.908731], [1.575239, 3.883068, 13.834641], [1.57998, 3.887223, 16.872432], [1.537429, 3.856892, 19.817618], [4.27602, 3.979863, 10.948914], [4.195339, 4.009428, 13.855022], [4.192627, 3.995825, 16.872432], [4.279572, 3.97239, 19.755816], [-1.312287, 7.924057, 13.830952], [-1.308693, 7.903944, 16.872432], [-1.285903, 7.960602, 19.916205], [1.316795, 8.095228, 10.78042], [1.309999, 8.025888, 13.831515], [1.303954, 8.012546, 16.872432], [1.301039, 8.046602, 19.918716], [-1.43595, 11.827349, 13.817974], [-1.425759, 11.855279, 16.872432], [-1.45361, 11.799404, 19.93], [2.975829, 4.05242, 12.361046], [2.983887, 4.061075, 15.352967], [2.973278, 4.057822, 18.351224], [-0.089032, 7.87947, 12.316247], [-0.099953, 7.838694, 15.352967], [-0.093307, 7.869782, 18.381595], [-0.078113, 7.884376, 0.01146], [1.319847, 1.827468, 10.780461], [1.355661, 1.861776, 13.8229], [1.36258, 1.88881, 16.872432], [1.325641, 1.827858, 19.91736], [1.531147, 10.014581, 13.815824], [1.521354, 10.01096, 16.872432], [1.531441, 10.01654, 19.940267], [4.331494, 1.031982, 12.29312], [4.352297, 1.077577, 15.352967], [4.338915, 1.06761, 18.396311], [-1.488503, 10.791343, 12.293663], [-1.468363, 10.822192, 15.352967], [-1.473163, 10.810778, 18.386354], [-1.488832, 10.782161, 0.034038], [0.017643, 4.92239, 10.824192], [-0.003862, 4.884946, 13.829034], [-0.00583, 4.872308, 16.872432], [0.017842, 4.919472, 19.873926], [2.892767, 7.029219, 13.826962], [2.889764, 7.027461, 16.872432], [2.906393, 7.106604, 19.903465]]}}, "run_times": ["r²SCAN relaxation of a strained layer in the DFT code (20 atoms): 43 s on 16 vCPUs (Intel Xeon).", "r²SCAN bands and permittivity of a strained layer in the DFT code (20 atoms): 545 s on 16 vCPUs (Intel Xeon).", "r²SCAN, HSE06, dielectric-dependent hybrid and spin–orbit levels of a strained layer in the DFT code (20 atoms): 74 s on 16 vCPUs (AMD EPYC).", "r²SCAN relaxation of a strained layer in the DFT code (20 atoms): 48 s on 16 vCPUs (AMD EPYC).", "r²SCAN bands and permittivity of a strained layer in the DFT code (20 atoms): 122 s on 16 vCPUs (AMD EPYC).", "r²SCAN, HSE06, dielectric-dependent hybrid and spin–orbit levels of a strained layer in the DFT code (20 atoms): 103 s on 16 vCPUs (AMD EPYC).", "r²SCAN relaxation of the superlattice (140 atoms): 165 s on 16 vCPUs (Intel Xeon)."]}